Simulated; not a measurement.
{"formula": "Sm2Pd2Pb", "space_group": "P4/mbm", "property": "Bader charges", "method": {"name": "r²SCAN, with Bader's analysis of the density", "program": "our DFT code", "known_error": "In our tests on ten compounds of lanthanides with 4f in the core, our DFT code's charge on the lanthanide was 0.03 to 0.08 e higher than VASP's, and no other element's differed by more."}, "notes": ["A Bader charge is not an oxidation state: in a salt it's usually smaller, and in an alloy it also counts how the atoms share the space.", "Our own script averages the atoms' charges, and gives any maximum of the density on a bond between two like atoms of a non-metal or metalloid to those atoms.", "Electrons between the atoms, as in an electride, count as an atom's unless the density has a maximum there.", "The values leave out spin–orbit coupling.", "The remaining notes are on the crystal's structure and ground state.", "Sm is calculated as trivalent, with its 4f electrons held in the core, so their moment and levels are left out. Its PAW file is pslibrary's, regenerated with an added f projector that was set by agreement with VASP.", "The ground state's values with spin–orbit coupling are our DFT code's without it, plus the changes that VASP finds in r²SCAN, since our DFT code can't add it with our PAW files that hold 4f electrons in the core."], "values": {"mean_charges_e": {"Sm": 1.52, "Pd": -1.18, "Pb": -0.69}, "mean_basin_volumes_Å3": {"Sm": 18.9, "Pd": 24.0, "Pb": 31.0}}, "structure": {"cell": {"a": 7.877, "c": 3.762}, "sites": [["Sm", "4g", 0.1762, 0.6762, 0], ["Pd", "4h", 0.3761, 0.8761, 0.5], ["Pb", "2b", 0, 0, 0.5]], "relaxed_in": "r²SCAN", "starting_structure": "a measured one from the Crystallography Open Database"}, "ground_state": {"method": "r²SCAN", "program": "our DFT code", "energy_above_hull_meV_per_atom": 0, "magnetic_order_without_4f_moments": "none"}, "run_times": {"this_property": ["Our DFT code, r²SCAN single point with Bader charges (10 atoms, 400 k-points): 35 s on 4 vCPUs (AMD EPYC)."]}}